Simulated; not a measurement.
{"formula": "AgSiBO4", "space_group": "I-4", "property": "relaxed structure and formation energy", "method": {"name": "r²SCAN", "program": "dft", "known_error": "On oxides and halides in our tests, it missed measured formation enthalpies by 0.07 eV per atom and volumes by 1% on average. Its competing phases and elements may have used any of our builds. Put on one zero, their energies agreed within 0.13 meV per atom in nine of ten, but about one magnetic run in fifty ended in another state."}, "notes": ["A learned potential took the relaxation's first steps, and DFT finished it. No distortion of lower symmetry was looked for, except any that an order of spins or orbitals brings, so the crystal may be unstable against one.", "The hull is built from a list of measured and predicted phases of these elements, in the same method. Most of those were relaxed by a learned potential and then loosely by DFT, which in a few left the potential's cell as it was.", "In our tests the cohesive energies of 22 transition metals missed by 0.4 eV per atom on average, and a compound carries its elements' errors in proportion.", "Our list of phases has no other structure of this formula, so none was compared.", "r²SCAN puts Cu's and Ag's filled d levels too high, so such a compound's gap is typically 0.8 to 1.5 eV too narrow, and can close."], "structure": {"cell": {"a": 4.757, "c": 6.935}, "sites": [["Ag", "2a", 0, 0, 0], ["Si", "2b", 0, 0, 0.5], ["B", "2c", 0, 0.5, 0.25], ["O", "8g", 0.1022, 0.2649, 0.3692]], "relaxed_in": "r²SCAN", "before_relaxation": {"source": "a calculated one from the Alexandria database", "space_group": "I-4", "cell": {"a": 4.808, "c": 7.008}, "sites": [["Ag", "2a", 0, 0, 0], ["Si", "2b", 0, 0, 0.5], ["B", "2c", 0, 0.5, 0.25], ["O", "8g", 0.1012, 0.2653, 0.3693]]}}, "values": {"formation_energy_eV_per_atom": -2.219, "energy_above_hull_meV_per_atom": 40, "cohesive_energy_eV_per_atom": 5.8, "band_gap_eV": 3.08, "gap_is_direct": false, "least_direct_gap_eV": 3.51, "density_g_per_cm3": 4.46, "volume_Å3_per_atom": 11.21, "magnetic_order": "none", "dimensions_of_bonding": 3, "is_polar": false, "nearest_neighbours_Å": {"B–O": 1.47, "Si–O": 1.63, "Ag–O": 2.38}, "neighbours": {"Ag": "8 O (4 at 2.38 and 4 at 2.89 Å) [4 more O at 3.21 Å]", "Si": "4 O at 1.63 Å [SiO₄ tetrahedron]", "B": "4 O at 1.47 Å", "O": "1 B at 1.47 Å, 1 Si at 1.63 Å (B–O–Si 143°) and 2 Ag at 2.38 and 2.89 Å"}, "shortest_distances_of_other_pairs_Å": {"Ag–B": 2.94, "Ag–Si": 3.36}, "lowest_mixture_of_other_formulas": [{"formula": "Ag3B5O9", "space_group": "P2_12_12_1", "share_of_atoms": 0.486, "formation_energy_eV_per_atom": -1.956, "structure_is_from": "the Materials Project"}, {"formula": "SiO2", "space_group": "P3_221", "share_of_atoms": 0.386, "formation_energy_eV_per_atom": -3.021, "structure_is_from": "the Materials Project"}, {"formula": "Ag4SiO4", "space_group": "P4_2/n", "share_of_atoms": 0.129, "formation_energy_eV_per_atom": -1.114, "structure_is_from": "the Materials Project"}], "energy_above_that_mixture_meV_per_atom": 40}, "notes_on_the_results": {"notes": ["Through its 8 O, Ag shares edges with 2 Si and 4 B, and corners with 8 Ag and 4 Si. Through its 4 O, Si shares edges with 2 Ag, and corners with 4 Ag and 4 B. Through its 4 O, B shares edges with 4 Ag, and corners with 4 Si.", "The formation energy is relative to fcc Ag, diamond Si, α-rhombohedral B and O₂ molecules.", "No moments survive from a start with parallel spins.", "The band gap is indirect, from the zone-boundary point k = (0.5, 0, 0.5) to Γ. The least direct gap lies at Γ. Here k is in the reciprocal axes of the conventional cell."]}, "run_times": {"relaxation_and_ground_state": ["The learned potential PET-MAD, first guess at the structure, which DFT may not use (7 atoms): 12 s on 4 vCPUs (Intel Xeon).", "r²SCAN single point, 2 runs (7 atoms): 6 s (5×5×5 k-mesh, spin-polarised) and 9 s (8×8×8 k-mesh) on 4 vCPUs (AMD EPYC).", "r²SCAN relaxation (7 atoms, 5×5×5 k-mesh, 6 steps): 8 s on 4 vCPUs (AMD EPYC).", "r²SCAN single point with band energies, 3 runs (7 atoms, 5×5×5 k-mesh): from 6 s (bands at 15 k-points) to 10 s (bands at 128 k-points) on 4 vCPUs (AMD EPYC), summing to 23 s.", "Together these used 3.9 vCPU-minutes."]}}